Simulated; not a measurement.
{"formula": "MgNbOsAl", "space_group": "F-43m", "property": "phonon spectrum", "method": {"name": "harmonic phonons by finite displacements in r²SCAN", "program": "The DFT code for the forces and phonopy 4.13 for the interpolation, with our own scripts for the force constants and sums", "known_error": "In our tests of r²SCAN on insulators without moments, the highest optical frequency at Γ, without any longitudinal shift, was typically 1.3% from the measured one (91 crystals) and the entropy at 298 K 1.2% (62), with nine in ten within about 6 and 4%, but one soft polar mode was 30% too low."}, "notes": ["The force constants are from frozen waves at 8 distinct wavevectors, on a superlattice that is at least 17 Å across.", "The LO–TO splitting is from Born charges and ε∞ found by perturbation theory with r²SCAN.", "The sums over the modes are given whether or not the crystal survives to each temperature, and leave out anharmonicity and thermal expansion.", "An instability between the calculated wavevectors could be missed, as could a weak one to a uniform strain.", "The Debye temperature is that of a Debye spectrum with the same mean frequency, and can lie far from the usual one, which rests on the sound waves.", "The dispersion's lines are in the reciprocal axes of the conventional cell, and run from Γ up to the wave that doubles the primitive cell. A point with * is interpolated, which is least sure for the lowest branches, and can make a real mode imaginary. At ζ = 0 the longitudinal modes have their shift for that direction.", "The values leave out spin–orbit coupling.", "The remaining notes are on the crystal's structure and ground state.", "In an intermetallic compound, boride, carbide or silicide of a transition metal, the gap in r²SCAN can be too wide as well as too narrow."], "structure": {"cell": {"a": 6.285}, "sites": [["Mg", "4a", 0, 0, 0], ["Nb", "4c", 0.25, 0.25, 0.25], ["Os", "4b", 0.5, 0.5, 0.5], ["Al", "4d", 0.75, 0.75, 0.75]], "relaxed_in": "r²SCAN", "starting_structure": "a calculated one from the Open Quantum Materials Database"}, "values": {"has_imaginary_modes": false, "highest_frequency_cm-1": 399, "optical_frequencies_at_gamma_cm-1": [170, 170, 170, 258, 258, 258, 368, 368, 368], "frequencies_at_zone_boundary_cm-1": {"L": [107, 107, 151, 151, 156, 207, 259, 259, 279, 376, 376, 378], "X": [117, 117, 155, 155, 172, 224, 244, 244, 321, 322, 389, 389]}, "dispersion_cm-1": {"(ζ, 0, 0)": {"ζ = 0": [0, 0, 0, 170, 170, 233, 258, 258, 265, 368, 368, 368], "ζ = 1/4*": [48, 48, 67, 167, 167, 234, 258, 258, 270, 365, 371, 371], "ζ = 1/2": [89, 89, 121, 160, 160, 235, 254, 254, 284, 357, 378, 378], "ζ = 3/4*": [113, 113, 154, 154, 157, 229, 248, 248, 303, 340, 386, 386], "ζ = 1": [117, 117, 155, 155, 172, 224, 244, 244, 321, 322, 389, 389]}, "(ζ, ζ, 0)": {"ζ = 0": [0, 0, 0, 170, 170, 233, 258, 258, 265, 368, 368, 368], "ζ = 1/4*": [41, 68, 101, 165, 170, 219, 256, 259, 282, 366, 371, 373], "ζ = 1/2": [83, 121, 143, 162, 165, 208, 244, 256, 296, 364, 378, 383], "ζ = 3/4*": [110, 129, 155, 157, 170, 218, 225, 248, 307, 345, 386, 393], "ζ = 1": [117, 117, 155, 155, 172, 224, 244, 244, 321, 322, 389, 389]}, "(ζ, ζ, ζ)": {"ζ = 0": [0, 0, 0, 170, 170, 233, 258, 258, 265, 368, 368, 368], "ζ = 1/8*": [32, 32, 69, 170, 170, 224, 258, 258, 273, 368, 369, 369], "ζ = 1/4": [65, 65, 120, 166, 166, 212, 259, 259, 284, 369, 373, 373], "ζ = 3/8*": [94, 94, 147, 157, 157, 208, 259, 259, 283, 374, 375, 375], "ζ = 1/2": [107, 107, 151, 151, 156, 207, 259, 259, 279, 376, 376, 378]}}, "density_of_states": {"bin_width_cm-1": 20, "percent_of_modes": [0, 0, 1, 2, 3, 8, 4, 13, 10, 0, 6, 5, 14, 0, 5, 3, 1, 4, 11, 9]}, "mean_frequency_cm-1": 233, "mean_frequency_by_element_cm-1": {"Mg": 302, "Nb": 208, "Os": 131, "Al": 292}, "debye_temperature_of_the_mean_frequency_K": 448, "widest_gap_cm-1": 35, "branch_groups": [{"branches": 5, "range_cm-1": [0, 172], "kinetic_energy_percent": {"Os": 56, "Nb": 28, "Mg": 12}}, {"branches": 7, "range_cm-1": [207, 399], "kinetic_energy_percent": {"Al": 40, "Mg": 35, "Nb": 23}}], "zero_point_energy_meV_per_atom": 43.4, "vibrational_free_energy_meV_per_atom": {"50 K": 43, "100 K": 41, "200 K": 28, "298 K": 6, "600 K": -104, "1000 K": -308}, "vibrational_entropy_J_per_K_mol_atoms": {"50 K": 1.6, "100 K": 6.8, "200 K": 17.7, "298 K": 26.1, "600 K": 42.4, "1000 K": 54.9}, "isochoric_heat_capacity_J_per_K_mol_atoms": {"50 K": 4.0, "100 K": 11.6, "200 K": 19.5, "298 K": 22.2, "600 K": 24.2, "1000 K": 24.7}, "isochoric_specific_heat_at_298_K_J_per_g_K": 0.265, "mean_on_site_force_constant_N_per_m": {"Mg": 143, "Nb": 266, "Os": 212, "Al": 143}, "rms_displacement_along_one_axis_at_298_K_Å": {"Mg": 0.078, "Nb": 0.057, "Os": 0.058, "Al": 0.071}, "rms_displacement_along_one_axis_at_0_K_Å": {"Mg": 0.052, "Nb": 0.032, "Os": 0.027, "Al": 0.048}}, "ground_state": {"method": "r²SCAN", "program": "dft", "energy_above_hull_meV_per_atom": 6, "magnetic_order": "none"}, "notes_on_the_results": {"notes": ["The optical frequencies at Γ are without the shift of the longitudinal modes, which takes none above the highest.", "The zone's boundary is listed only where a wave doubles the cell. The softest mode there has 90% of its kinetic energy on Os, and moves the atoms mostly across the wavevector. Os moves furthest."]}, "run_times": {"this_property": ["r²SCAN single point, 5 runs (4 atoms, 1,024 k-points): 10 to 59 s each on 4 vCPUs (Intel Xeon), summing to 3.8 min.", "r²SCAN single point, 27 runs: from 15 s (8 atoms, 512 k-points) to 73 s (16 atoms, 256 k-points) on 16 vCPUs, summing to 16 min.", "r²SCAN DFPT permittivity and Born charges with their ground state (4 atoms, 7×7×7 k-mesh, further k-points of its own for the field's response): 24 s on 4 vCPUs (Intel Xeon).", "phonopy, phonon spectrum and thermal properties from given force constants (4 atoms): 1 s on 4 vCPUs (Intel Xeon).", "phonopy, phonon density of states from given force constants (4 atoms): 2 s on 4 vCPUs (Intel Xeon).", "phonopy, phonon dispersion from given force constants (4 atoms): 1 s on 4 vCPUs (Intel Xeon).", "Together these used 4.7 vCPU-hours."]}}